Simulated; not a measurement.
{"formula": "Cr2S3", "space_group": "P2_1/m", "property": "electric field gradients and quadrupole couplings", "method": {"name": "r²SCAN", "program": "dft", "known_error": "In our tests on 74 crystals, none a known magnet or with a U, 83 quadrupole couplings lay typically 10% from the measured ones, but small ones can be far off, and in four salts with nearly degenerate d orbitals Fe's Mössbauer splittings were mostly 1.6 to 3 times too large."}, "notes": ["The gradients are for atoms at rest. Vzz is the tensor's principal value of largest size. A coupling is the size of eQVzz/h, for the isotope's tabulated quadrupole moment Q (Stone, IAEA, INDC(NDS)-0833, 2021). A site's number counts its element's sites in the structure's order.", "The gradients are those of the magnetic state, whose order, uneven filling of the orbitals or slight distortion can give a site a gradient or an asymmetry that the structure's symmetry forbids. Where it makes a site's atoms differ, the largest is given. An NQR line leaves out the hyperfine field of that order, which would split it.", "The remaining notes are on the crystal's structure and ground state.", "r²SCAN can choose the wrong magnetic order, or give one to a crystal that really has none."], "caution": "Some of these results are doubtful; see the notes after them.", "structure": {"cell": {"a": 6.011, "b": 3.449, "c": 8.68, "beta": 102.9}, "sites": [["Cr", "2e", 0.1369, 0.25, 0.1595], ["Cr", "2e", 0.2728, 0.25, 0.5109], ["S", "2e", 0.5232, 0.25, 0.334], ["S", "2e", 0.7715, 0.25, 0.9963], ["S", "2e", 0.962, 0.25, 0.652]], "relaxed_in": "r²SCAN", "starting_structure": "a calculated one from the Alexandria database"}, "values": {"sites": {"Cr1": {"Vzz_1e21_V_per_m2": -1.46, "asymmetry": 0.31, "isotope": "53Cr", "quadrupole_coupling_size_MHz": 5.3, "highest_NQR_line_MHz": 2.69}, "Cr2": {"Vzz_1e21_V_per_m2": -0.5, "asymmetry": 0.83, "isotope": "53Cr", "quadrupole_coupling_size_MHz": 1.8, "highest_NQR_line_MHz": 0.999}, "S1": {"Vzz_1e21_V_per_m2": -1.79, "asymmetry": 0.83, "Vzz_axis": "at 73° to its shortest bond (to Cr)", "isotope": "33S", "quadrupole_coupling_size_MHz": 3.01, "highest_NQR_line_MHz": 1.67}, "S2": {"Vzz_1e21_V_per_m2": -2.93, "asymmetry": 0.47, "Vzz_axis": "at 57° to its shortest bond (to Cr)", "isotope": "33S", "quadrupole_coupling_size_MHz": 4.92, "highest_NQR_line_MHz": 2.55}, "S3": {"Vzz_1e21_V_per_m2": -1.64, "asymmetry": 0.26, "Vzz_axis": "at 65° to its shortest bond (to Cr)", "isotope": "33S", "quadrupole_coupling_size_MHz": 2.74, "highest_NQR_line_MHz": 1.39}}}, "ground_state": {"method": "r²SCAN", "program": "dft", "energy_above_hull_meV_per_atom": 13, "magnetic_order": "antiferromagnetic"}, "notes_on_the_results": {"notes": ["By Löwdin's projections, S1's p orbital along the axis of Vzz holds 1.58 electrons, and the two across it 1.54 each on average; S2's p orbital along the axis of Vzz holds 1.58 electrons, and the two across it 1.49 each on average; S3's p orbital along the axis of Vzz holds 1.60 electrons, and the two across it 1.58 each on average. These counts move charge from anions to cations, so they compare only between sites with like neighbours, and to about 0.03 electron. In our tests an imbalance of under 0.2 electron followed the gradient poorly.", "Where the asymmetry is near 1, Vzz's sign and axis say little.", "The remaining notes are on the crystal's structure and ground state.", "The crystal lies 13 meV per atom above another structure of this formula, a measured one (COD 9007441) in space group R-3.", "Against the structure on which the magnetic orders were first compared, the lowest one's relaxation strains the crystal by up to 1.2% and shifts atoms by up to 0.08 Å.", "Without a U, the gap in r²SCAN of a compound with moments on an open d shell can be several times too narrow."]}, "run_times": {"this_property": ["r²SCAN single point with electric field gradients (20 atoms, 108 k-points, spin-polarised): 11 s on 16 vCPUs (AMD EPYC).", "r²SCAN single point (20 atoms, 108 k-points, spin-polarised): 14 s on 16 vCPUs (AMD EPYC).", "Together these used 6.7 vCPU-minutes."]}}